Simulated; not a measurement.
{"formula": "CaLa2Rh2", "space_group": "P4/mbm", "property": "Bader charges", "method": {"name": "r²SCAN, with Bader's analysis of the density", "program": "our DFT code", "known_error": "In our tests on over 100 crystals, our DFT code's and VASP's mean charges of an element differed by 0.01 e in the median, and by about 0.3 e at most, in perchlorates, where our DFT code's match a calculation with all the electrons."}, "notes": ["A Bader charge is not an oxidation state: in a salt it's usually smaller, and in an alloy it also counts how the atoms share the space.", "Our own script averages the atoms' charges, and gives any maximum of the density on a bond between two like atoms of a non-metal or metalloid to those atoms.", "Electrons between the atoms, as in an electride, count as an atom's unless the density has a maximum there."], "values": {"mean_charges_e": {"Ca": 1.0, "La": 1.21, "Rh": -1.71}, "mean_basin_volumes_Å3": {"Ca": 18.4, "La": 23.9, "Rh": 30.2}}, "structure": {"cell": {"a": 8.037, "c": 3.917}, "sites": [["Ca", "2a", 0, 0, 0], ["La", "4h", 0.1549, 0.6549, 0.5], ["Rh", "4g", 0.3555, 0.8555, 0]], "relaxed_in": "r²SCAN", "starting_structure": "a calculated one from the Alexandria database"}, "ground_state": {"method": "r²SCAN", "program": "our DFT code", "energy_above_hull_meV_per_atom": 70, "magnetic_order": "none"}, "run_times": {"this_property": ["Our DFT code, r²SCAN single point with Bader charges (10 atoms, 350 k-points): 32 s on 4 vCPUs (AMD EPYC)."]}}